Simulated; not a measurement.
{"formula": "Mg6InSn2", "space_group": "Immm", "property": "plasma frequency and Fermi velocity", "method": {"name": "r²SCAN", "program": "The DFT code and BoltzTraP2 26.3.1", "known_error": "In our tests on 28 metals, its plasma frequencies missed the measured ones by 13% in the median and were mostly too high, most of all in the magnets Fe and FeSn, at 1.7 and 2.6 times the measured."}, "notes": ["BoltzTraP2 interpolated the bands from 8036 irreducible k-points. The sums over the Fermi surface are at 300 K, without spin–orbit coupling. The plasma frequency is Drude's, unscreened. All electrons are taken to have one mean free path λ, which isn't calculated. Correlations that make electrons heavier are left out."], "structure": {"cell": {"a": 3.295, "b": 9.541, "c": 13.113}, "sites": [["Mg", "4g", 0, 0.3345, 0], ["Mg", "8l", 0, 0.3359, 0.3335], ["In", "2a", 0, 0, 0], ["Sn", "4i", 0, 0, 0.3344]], "relaxed_in": "r²SCAN", "starting_structure": "a calculated one from the Alexandria database"}, "values": {"plasma_frequency_eV": 7.61, "rms_fermi_velocity_1e5_m_per_s": 11.0, "resistivity_times_mean_free_path_1e-16_ohm_m2": 10.2, "lowest_plasma_frequency_eV": 6.48, "highest_plasma_frequency_eV": 8.31, "resistivity_times_mean_free_path_along_best_axis_1e-16_ohm_m2": 8.83, "resistivity_times_mean_free_path_along_worst_axis_1e-16_ohm_m2": 12.7}, "ground_state": {"method": "r²SCAN", "program": "dft", "energy_above_hull_meV_per_atom": 131, "magnetic_order": "none"}, "notes_on_the_results": {"notes": ["The plasma frequency is 8.31 eV along a, 7.92 along b and 6.48 along c, with a root mean square of 7.61. On their own k-mesh, these sums have 0.42 states per eV and atom at the Fermi level.", "The resistivity times λ is 8.83 × 10⁻¹⁶ Ω m² along a, 9.69 along b and 12.7 along c, with a harmonic mean of 10.2."]}, "run_times": {"this_property": ["r²SCAN single point with band energies (9 atoms, 216 k-points, bands at 72 k-points): 20 s on 4 vCPUs (AMD EPYC).", "r²SCAN single point with band energies, 13 runs (9 atoms, 216 k-points): from 9 s (bands at 320 k-points) to 45 s (bands at 2,678 k-points) on 16 vCPUs, summing to 4.8 min.", "BoltzTraP2, band interpolation and Boltzmann transport, 5 runs (9 atoms, 7 bands): from 13 s (476 irreducible k-points) to 55 s (2,900 irreducible k-points) on 4 vCPUs (AMD EPYC), summing to 1.9 min.", "BoltzTraP2, band interpolation and Boltzmann transport (9 atoms, 7 bands, 8,036 irreducible k-points): 4.3 min on 32 vCPUs (AMD EPYC).", "Together these used 3.7 vCPU-hours."]}}